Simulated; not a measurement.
{"formula": "ZrAl3", "space_group": "I4/mmm", "property": "relaxed structure and ground state", "method": {"name": "revPBE+D3", "program": "dft", "in_general": "The crystal is relaxed with density functional theory in a plane-wave PAW code, using revPBE+D3, with spin. That is revPBE, a GGA functional, with the D3(BJ) correction for dispersion forces. DFT starts from a learned potential's guess (PET-MAD or PET-OMat) where that lies near the starting structure, and from the starting structure too where the guess goes far. A few collinear magnetic orders are tried wherever a moment survives, and the relaxation keeps the starting symmetry unless such an order lowers it. All this is at 0 K, for perfectly ordered crystals, without zero-point energy, spin–orbit coupling or a Hubbard U."}, "structure": {"cell": {"a": 3.946, "c": 16.973}, "sites": [["Zr", "4e", 0, 0, 0.1191], ["Al", "4c", 0, 0.5, 0], ["Al", "4d", 0, 0.5, 0.25], ["Al", "4e", 0, 0, 0.3743]], "relaxed_in": "revPBE+D3", "starting_structure": "a measured one from the Crystallography Open Database", "before_relaxation": {"space_group": "I4/mmm", "cell": {"a": 3.999, "c": 17.283}, "sites": [["Zr", "4e", 0, 0, 0.1189], ["Al", "4c", 0, 0.5, 0], ["Al", "4d", 0, 0.5, 0.25], ["Al", "4e", 0, 0, 0.375]]}}, "values": {"volume_Å3_per_atom": 16.52, "density_g_per_cm3": 4.33, "formation_energy_eV_per_atom": -0.515, "band_gap_eV": 0.0, "magnetic_order": "none"}, "measured": ["Measured at an unlisted temperature: a = 3.999 Å and c = 17.283 Å (Ma et al., Acta Crystallographica B, 1992; COD 2100751). The relaxed volume is 4.4% smaller. In the measured cell, the relaxed fractional coordinates put every atom within 0.02 Å of its measured place."], "notes_on_the_results": {"notes": ["Relaxed ZrAl₃: space group I4/mmm, 8 atoms in the primitive cell, 16.52 Å³ per atom, 4.33 g/cm³", "Neighbours: Zr has 12 Al (4 at 2.79, 4 at 2.83 and 4 at 2.97 Å) [cuboctahedron]. Al1 has 8 Al (4 at 2.79 and 4 at 2.91 Å) and 4 Zr at 2.83 Å [cuboctahedron]. Al2 has 8 Al (4 at 2.79 and 4 at 2.89 Å) and 4 Zr at 2.97 Å [cuboctahedron]. Al3 has 4 Zr at 2.79 Å and 8 Al (4 at 2.89 and 4 at 2.91 Å) [cuboctahedron]. The shortest Zr–Zr distance is 3.95 Å.", "Formation energy: −0.515 eV per atom, from hcp Zr (space group P6_3/mmc) and fcc Al (space group Fm-3m).", "Magnetism: no moments survive from a start with parallel spins.", "Band gap (revPBE+D3): none, so it is a metal. Its electrons could fill whole bands, but these overlap the next by at least 1.92 eV. The density of states at the Fermi level, averaged over about 0.1 eV, is 0.25 per eV per atom."]}, "run_times": {"this_calculation": ["revPBE+D3 single point, 4 runs (8 atoms): from 3 s (243 k-points, light settings) to 8 s (675 k-points) on 4 vCPUs, summing to 22 s.", "revPBE+D3 relaxation (8 atoms, 243 k-points, 6 steps): 5 s on 4 vCPUs (AMD EPYC).", "revPBE+D3 single point with band energies (8 atoms, 400 k-points, bands at 157 k-points): 11 s on 4 vCPUs (Intel Xeon).", "s-dftd3, D3 dispersion energies at several volumes (8 atoms): 1 s on 4 vCPUs (Intel Xeon).", "Together these used 2.6 vCPU-minutes."]}}